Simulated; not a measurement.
{"formula": "TlErSe2", "space_group": "R-3m", "property": "large polarons", "method": {"name": "r²SCAN+rVV10, by Fröhlich's model and Feynman's solution of it, from the band masses, the Born charges and the vibrations at Γ, with the response to a field in r²SCAN", "program": "our DFT code", "known_error": "In our tests on six simple semiconductors and halides, the electrons' coupling lay within 20% of the value that follows from measurements in five (listed by Devreese, arXiv:cond-mat/0004497) and was half of it in CuCl (whose measured phonon we took from memory), and holes, edges of d or f bands and compounds of Pb, Bi or Po weren't tested; none of those tests used our PAW files with 4f in the core."}, "notes": ["Spin–orbit coupling is left out. Where an edge is made of the levels of Tl or Se, other than s levels, it can change that carrier's mass severalfold, and the other values change with the mass.", "With 4f held in the core, the band edges are those of the other electrons, and the real crystal may have a 4f level between them.", "Masses are in electron masses, at the polar phonons' energy from each band edge, and α is the Fröhlich coupling. The model leaves out short-range forces, which can trap a carrier whatever its α.", "Here k is in the reciprocal vectors of the cell that is given.", "The remaining notes are on the crystal's structure and ground state.", "Er is calculated as trivalent, with its 4f electrons held in the core, so their moment and levels are left out. Its PAW file is pslibrary's, regenerated with an added f projector that was set by agreement with VASP.", "The gap in r²SCAN+rVV10 is typically 20 to 30% too narrow, by our tests.", "With spin–orbit coupling a gap in r²SCAN+rVV10 is usually too narrow, so it needn't be nearer the real one than the gap without.", "The ground state's values with spin–orbit coupling are our DFT code's without it, plus the changes that VASP finds in r²SCAN, since our DFT code can't add it with our PAW files that hold 4f electrons in the core."], "caution": "Some of these results are doubtful; see the notes after them.", "values": {"electron_frohlich_coupling": 2.26, "electron_polaron_binding_meV": 46, "electron_polaron_mass_m_e": 1.4, "hole_frohlich_coupling": 1.23, "hole_polaron_binding_meV": 25, "hole_polaron_mass_m_e": 0.33, "mean_longitudinal_polar_phonon_meV": 20}, "structure": {"cell": {"a": 4.091, "c": 23.101}, "sites": [["Tl", "3a", 0, 0, 0], ["Er", "3b", 0, 0, 0.5], ["Se", "6c", 0, 0, 0.2346]], "relaxed_in": "r²SCAN+rVV10", "starting_structure": "a calculated one from the Materials Project"}, "ground_state": {"method": "r²SCAN+rVV10", "program": "our DFT code", "energy_above_hull_meV_per_atom": 0, "magnetic_order_without_4f_moments": "none"}, "notes_on_the_results": {"notes": ["ε∞ is 7.45 and ε₀ is 21.0, and 1/ε∞ − 1/ε₀, as a mean over directions, is 0.0863. The longitudinal polar modes that screen most lie between 10 and 25 meV.", "Electrons, at a point near k = (0, 0.46, 1.06): the conductivity mass is 0.87, and α uses ⟨√m⟩² = 0.96. Summed over the polar modes, α is 2.26, and with a mean phonon of 20 meV the length √(ħ/2mω) is 14.2 Å. The polaron is bound by 46.1 meV, and its mass is 1.4. With the band's anisotropy, the coupling is taken to add to the polaron's mass as α = 2.51 would in a round band. By direction and band, the masses run from about 0.66 to 2.5 or more, so one mass stands for them only roughly.", "Holes, at the zone-boundary point k = (0, 0, 1.5): the conductivity mass is 0.26, and α uses ⟨√m⟩² = 0.29. Summed over the polar modes, α is 1.23, and with a mean phonon of 20 meV the length √(ħ/2mω) is 25.9 Å. The polaron is bound by 24.8 meV, and its mass is 0.33. With the band's anisotropy, the coupling is taken to add to the polaron's mass as α = 1.41 would in a round band. By direction and band, the masses run from about 0.14 to 0.45 or more, so one mass stands for them only roughly.", "With so narrow a calculated gap, ε∞ and a light band's mass can be far off, and the polarons' values with them.", "The remaining notes are on the crystal's structure and ground state.", "The ground state's band edges weren't searched for again with spin–orbit coupling, so its gap with that may be too wide."]}, "run_times": {"this_property": ["Our DFT code, r²SCAN+rVV10 finite-difference Γ-point phonons with their ground state (4 atoms, 196 k-points): 70 s on 16 vCPUs (Intel Xeon).", "Our DFT code, r²SCAN DFPT permittivity and Born charges with their ground state (4 atoms, 196 k-points, 256-point k-mesh for the field's response in a reduced basis, 2,376-point k-mesh for the sum of the electric susceptibility): 2.6 min on 4 vCPUs (AMD EPYC).", "Our DFT code, r²SCAN+rVV10 single point with band energies, 2 runs (4 atoms, 100 k-points): 4 s (bands at 56 k-points) and 7 s (bands at 197 k-points) on 4 vCPUs (AMD EPYC).", "Together these used 30 vCPU-minutes."]}}